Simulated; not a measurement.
{"formula": "HfCoZn11", "space_group": "C2/m", "property": "orbital make-up of the electronic states", "method": {"name": "r²SCAN, with Löwdin's projections of the states", "program": "our DFT code", "known_error": "In our tests on 61 crystals, our DFT code and VASP agreed within 0.05 eV on a centre and 1 point on a share nine times in ten, but another choice of orbitals often changes a share by 10 to 60% of itself, and typically moves a centre by 0.1 eV, or by 0.3 for an early metal's d and 0.7 for a metal's p."}, "notes": ["Our DFT code projects the states on free atoms' orbitals, made orthogonal by Löwdin's method, and our own script averages over energy, so counts and shares are approximate.", "A shell's centre is the mean energy of the middle 80% of its filled states, over all its element's atoms, and its marks are the means around their 10% and 90% points. Its count includes its share of the bonds, so a formally empty shell has one too.", "In our tests against measurement (in arXiv:1505.05245 and arXiv:2007.11150), r²SCAN put the d states of Zn and Cd 1.6 to 3.2 eV too high.", "Energies are from the Fermi level, and states are counted down to −12 eV, or −17 for Hf 5d and Zn 3d. A shell may have gaps between its marks, so its centre is a mean and needn't be a level. Weight in a distant band can pull a mark far out, and the centre too.", "Densities of states are of both spins, and are converged to about 5%, except beside narrow peaks and in dips. Those at the Fermi level are averaged over about 0.1 eV, so beside a steep edge they take in its tail.", "These states are calculated without spin–orbit coupling, which would split Hf 5d.", "The remaining notes are on the crystal's structure and ground state.", "r²SCAN puts the magnetic metals Cr, Fe and Co too low in energy beside many of their compounds, so one that has been made can seem unstable, most of all where that element is among its competing phases.", "r²SCAN can give a metal moments that are too large, or that the real one lacks, and can choose the wrong order."], "caution": "Some of these results are doubtful; see the notes after them.", "values": {"filled_shells": {"Hf 5d": {"electrons_per_atom": 3.9, "centre_eV": -2.13, "lower_mark_eV": -6.6, "upper_mark_eV": -0.4}, "Co 3d": {"electrons_per_atom": 8.1, "centre_eV": -1.77, "lower_mark_eV": -3.5, "upper_mark_eV": -0.5}, "Zn 3d": {"electrons_per_atom": 10.0, "centre_eV": -7.79, "lower_mark_eV": -8.6, "upper_mark_eV": -7.2}}, "states_at_the_fermi_level_per_eV_per_atom": 0.33, "mean_states_per_eV_per_atom_in_ranges_from_the_fermi_level": {"−1.5 to 0 eV": 0.48, "−0.3 to 0 eV": 0.37, "0 to 0.3 eV": 0.3, "0 to 1.5 eV": 0.27}, "shares_at_the_fermi_level_percent": {"Co 3d": 30, "Hf 5d": 22, "Zn 3d": 2, "the rest": 45}, "states_at_the_fermi_level_per_eV_per_atom_of_its_element": {"Hf 5d": 0.94, "Co 3d": 1.29, "Zn 3d": 0.009}}, "structure": {"cell": {"a": 4.993, "b": 12.261, "c": 6.484, "beta": 112.12}, "sites": [["Hf", "2a", 0, 0, 0], ["Co", "2c", 0, 0, 0.5], ["Zn", "2d", 0, 0.5, 0.5], ["Zn", "4e", 0.25, 0.25, 0], ["Zn", "8j", 0.1132, 0.3956, 0.2145], ["Zn", "8j", 0.1614, 0.1707, 0.3557]], "relaxed_in": "r²SCAN", "starting_structure": "a calculated one from the Alexandria database"}, "ground_state": {"method": "r²SCAN", "program": "our DFT code", "energy_above_hull_meV_per_atom": 21, "magnetic_order": "ferromagnetic", "kind_of_order_is_decided_in_this_method": false}, "notes_on_the_results": {"notes": ["Within 1.5 eV of the Fermi level the density of states, per eV and atom and averaged over about 0.1 eV, is highest (0.61) at −1.35 eV. Within 1.5 eV of the Fermi level it is lowest (0.16) at +1.40 eV.", "The rest of the states lies in shells that aren't named, such as most elements' outer s, or in no orbital, as between the atoms. At the Fermi level it is so large that the named shells are a poor description. Most metals' empty p shells aren't projected on, so their neighbours' counts and shares take in part of that weight.", "The remaining notes are on the crystal's structure and ground state.", "The magnetic order is undecided, since the lowest states are too close to rank with confidence."]}, "run_times": {"this_property": ["Our DFT code, r²SCAN single point with density of states (13 atoms, 384 k-points, 2,475-point k-mesh for the density of states, spin-polarised): 2.7 min on 16 vCPUs (AMD EPYC)."]}}